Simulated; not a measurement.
{"formula": "ZnB12O14(OH)10", "space_group": "P2_1/c", "property": "an insulator's quasiparticle gap, with spin–orbit coupling", "method": {"name": "G₀W₀ with spin–orbit coupling, starting from the crystal as relaxed in r²SCAN+rVV10", "program": "dft", "run_in": "G₀W₀ with spin–orbit coupling", "as_run": ["G₀W₀ from r²SCAN, by the DFT code, on the structure that r²SCAN+rVV10 relaxed in the DFT code, with the screening's full dependence on frequency and without phonons. Each band edge is then moved as spin–orbit coupling moves it in r²SCAN. G₀W₀'s gap includes the effect of the self-energy's off-diagonal terms."], "by_quantity": ["band gap, least direct gap: G₀W₀ from r²SCAN, plus r²SCAN's shift by spin–orbit coupling"], "in_general": "One step of many-body perturbation theory corrects the band edges, usually r²SCAN's. With elements beyond Ni, each then moves as spin–orbit coupling moves it in r²SCAN. Excitons and phonons are left out. On 23 heavy-atom crystals it missed measured gaps by 0.2 eV on average and 0.9 at worst, mostly too wide. Beyond those, CsF's was 0.8 too narrow. Those tests extrapolated the basis, where this calculation takes the DFT code's correction for it, and their errors needn't hold where compact d or f levels form a band edge. None of these tests had the self-energy's off-diagonal terms. The DFT code calculates the quasiparticle levels, and r²SCAN's with and without the coupling. Our own scripts extrapolate the first in k-points, apply the DFT code's correction for the incomplete basis and the effect of its off-diagonal terms, interpolate them onto the crystal's denser bands, and add the coupling's effect.", "caveats": ["No parameter was fitted to measurement, but r²SCAN is G₀W₀'s usual start here because it came nearest to measured gaps in tests, which may have included this crystal."]}, "caution": "Some of these results are doubtful; see the notes after them.", "structure": {"cell": {"a": 11.416, "b": 8.519, "c": 8.615, "beta": 102.65}, "sites": [["Zn", "2a", 0, 0, 0], ["H", "4e", 0.1827, 0.117, 0.3492], ["H", "4e", 0.2093, 0.6421, 0.5066], ["H", "4e", 0.2659, 0.5925, 0.0693], ["H", "4e", 0.3235, 0.2252, 0.7043], ["H", "4e", 0.41, 0.0988, 0.9317], ["B", "4e", 0.0201, 0.247, 0.7511], ["B", "4e", 0.0861, 0.5184, 0.2037], ["B", "4e", 0.1471, 0.2039, 0.557], ["B", "4e", 0.2825, 0.0396, 0.14], ["B", "4e", 0.3512, 0.6011, 0.897], ["B", "4e", 0.4745, 0.5987, 0.7077], ["O", "4e", 0.0106, 0.0775, 0.7678], ["O", "4e", 0.0495, 0.2133, 0.1], ["O", "4e", 0.0842, 0.6762, 0.222], ["O", "4e", 0.1309, 0.202, 0.3812], ["O", "4e", 0.1606, 0.455, 0.116], ["O", "4e", 0.1864, 0.5353, 0.5252], ["O", "4e", 0.2653, 0.2142, 0.1194], ["O", "4e", 0.2751, 0.0033, 0.3042], ["O", "4e", 0.3293, 0.6539, 0.0373], ["O", "4e", 0.3985, 0.0006, 0.1103], ["O", "4e", 0.4196, 0.1422, 0.8295], ["O", "4e", 0.4514, 0.8464, 0.3483]], "relaxed_in": "r²SCAN+rVV10", "starting_structure": "a measured one from the Crystallography Open Database"}, "values": {"band_gap_by_G₀W₀_plus_r²SCAN's_shift_by_spin–orbit_coupling_in_eV": 9.68, "least_direct_gap_by_G₀W₀_plus_r²SCAN's_shift_by_spin–orbit_coupling_in_eV": 9.68, "excess_of_the_least_direct_gap_over_the_band_gap_by_G₀W₀_plus_r²SCAN's_shift_by_spin–orbit_coupling_in_eV": 0}, "notes_on_the_results": {"notes": ["G₀W₀ from r²SCAN, by the DFT code, on the structure that r²SCAN+rVV10 relaxed in the DFT code, with the screening's full dependence on frequency and without phonons. Each band edge is then moved as spin–orbit coupling moves it in r²SCAN. G₀W₀'s gap includes the effect of the self-energy's off-diagonal terms.", "Band gap in G₀W₀, with spin–orbit coupling: 9.68 eV, direct, at Γ. Other k-points, in another valley or along a flat band, lie so near an edge in energy that whether the gap is direct is too close to tell. Taken at face value, the valence band is about as high at the zone-boundary point k = (0.5, 0, 0) as at Γ. Here k is in the reciprocal axes of the conventional cell. Without the coupling the band gap is 9.68 eV. The steps and the error that follow are of that gap.", "In r²SCAN without rVV10, G₀W₀'s two edge states lie 6.51 eV apart. With bare exact exchange in place of r²SCAN's exchange and correlation they would lie 17.3 eV apart, so screening and the bands' mixing together take back 7.7 eV. The quasiparticles' weights Z are 0.82 at the top and 0.88 at the bottom.", "Convergence: 8 k-points, with the screening and the empty bands cut off at 100 eV, give an unconverged 9.09 eV between the two states that form the edges once the basis is corrected, but before the bands mix. Extrapolating the mesh, from 4 and 8 points, changes that by −0.01 eV. The DFT code's own correction for the incomplete basis, taken from two further runs on that finer mesh, one without it and one with it and with the program's own choice of bands and screening cutoff, changes it by +0.78 eV. The self-energy's off-diagonal terms, which let the bands mix, are from one more run on that mesh, and change the gap by −0.18 eV. An edge lies between the mesh's points, where the correction is interpolated. The numerical error is about ±0.32 eV, mostly from the basis. That error's share from the basis isn't measured for this crystal, but is taken as 40% of the correction, and at least 0.25 eV. That of the mixing isn't estimated, and is left out.", "Leaving out phonons usually makes such a gap too wide, but G₀W₀ itself can fall short here, and the two errors then partly cancel: against measured gaps with the phonons' narrowing removed, G₀W₀ from r²SCAN (with an extrapolated basis) was 0.3 eV too narrow in MgO and 0.9 in LiF. Where r²SCAN mixes Zn's filled 3d levels into the valence top, the off-diagonal terms can undo part of that and raise the top, though no second code has checked by how much. The weights Z, the gaps between the same states and any remark on the bands' order are for the states before they mix. The compact d levels of Zn converge very slowly with the basis in GW, so where they form a band edge, the gap rests on the DFT code's correction for that basis, and may be off by a few tenths of an eV. But its accuracy isn't established for Zn, where the error may be larger.", "The self-energy's off-diagonal terms, which G₀W₀ usually leaves out, are included here. They change its band gap by −0.18 eV, and that figure may be off by an amount that isn't measured for this crystal."], "on_the_method": {"caveats": ["Leaving out phonons usually makes such a gap too wide, but G₀W₀ itself can fall short here, and the two errors then partly cancel: against measured gaps with the phonons' narrowing removed, G₀W₀ from r²SCAN (with an extrapolated basis) was 0.3 eV too narrow in MgO and 0.9 in LiF.", "Where r²SCAN mixes Zn's filled 3d levels into the valence top, the off-diagonal terms can undo part of that and raise the top, though no second code has checked by how much. The weights Z, the gaps between the same states and any remark on the bands' order are for the states before they mix. The compact d levels of Zn converge very slowly with the basis in GW, so where they form a band edge, the gap rests on the DFT code's correction for that basis, and may be off by a few tenths of an eV. But its accuracy isn't established for Zn, where the error may be larger.", "The self-energy's off-diagonal terms, which G₀W₀ usually leaves out, are included here. They change its band gap by −0.18 eV, and that figure may be off by an amount that isn't measured for this crystal.", "An edge lies between the mesh's points, where the correction is interpolated. The numerical error is about ±0.32 eV, mostly from the basis. That error's share from the basis isn't measured for this crystal, but is taken as 40% of the correction, and at least 0.25 eV. That of the mixing isn't estimated, and is left out."], "uncertainty_of_the_calculation": {"band gap": "0.32 eV"}}}, "run_times": {"this_calculation": ["G₀W₀@r²SCAN quasiparticle energies with their ground state (94 atoms, 4 k-points, 2,058 bands, 100 eV screening cutoff): 2.1 min on 16 vCPUs (Intel Xeon).", "G₀W₀@r²SCAN quasiparticle energies with their ground state (94 atoms, 8 k-points, 2,058 bands, 100 eV screening cutoff): 1.8 min on 60 vCPUs (AMD EPYC).", "G₀W₀@r²SCAN quasiparticle energies without the basis correction, with their ground state (94 atoms, 8 k-points, 2,058 bands, 100 eV screening cutoff): 1.9 min on 16 vCPUs (Intel Xeon).", "G₀W₀@r²SCAN quasiparticle energies with the basis correction, with their ground state (94 atoms, 8 k-points, 1,209 bands, 100 eV screening cutoff): 1.9 min on 16 vCPUs (Intel Xeon).", "G₀W₀@r²SCAN quasiparticle energies with the basis correction and off-diagonal terms, with their ground state (94 atoms, 8 k-points, 1,209 bands, 100 eV screening cutoff): 2.5 min on 16 vCPUs (Intel Xeon).", "r²SCAN+rVV10 single point with band energies (94 atoms, 12 k-points, bands at 1 k-point): 26 s on 16 vCPUs (Intel Xeon).", "r²SCAN single point, 2 runs (94 atoms): 16 s (12 k-points) and 46 s (54 k-points) on 16 vCPUs.", "r²SCAN single point with band energies, 2 runs (94 atoms, 12 k-points): 33 s (bands at 21 k-points) and 1.7 min (bands at 60 k-points) on 16 vCPUs.", "r²SCAN+SOC single point with band energies (94 atoms, 12 k-points, with a search for the band edges over many further k-points): 1.7 min on 16 vCPUs (Intel Xeon).", "Together these used 5.5 vCPU-hours."]}}